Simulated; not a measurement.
{"formula": "Ca3Ti2Si3O12", "space_group": "Ia-3d", "property": "electric field gradients and quadrupole couplings", "method": {"name": "r²SCAN+U (U = 1.4 eV on Ti)", "program": "dft", "known_error": "In our tests on 74 crystals, none a known magnet or with a U, 83 quadrupole couplings lay typically 10% from the measured ones, but small ones can be far off, and in four salts with nearly degenerate d orbitals Fe's Mössbauer splittings were mostly 1.6 to 3 times too large."}, "notes": ["The gradients are for atoms at rest. Vzz is the tensor's principal value of largest size. A coupling is the size of eQVzz/h, for the isotope's tabulated quadrupole moment Q (Stone, IAEA, INDC(NDS)-0833, 2021).", "The gradients are those of the magnetic state, whose order, uneven filling of the orbitals or slight distortion can give a site a gradient or an asymmetry that the structure's symmetry forbids. Where it makes a site's atoms differ, the largest is given. An NQR line leaves out the hyperfine field of that order, which would split it.", "The remaining notes are on the crystal's structure and ground state.", "r²SCAN+U can choose the wrong magnetic order, or give one to a crystal that really has none.", "A U can give moments to a compound with one d electron that really has none, as it does the metal SrVO₃, and VO₂, whose ions really pair."], "caution": "The crystal's structure or ground state is in some doubt; see the notes after the results.", "values": {"sites": {"Ca": {"Vzz_1e21_V_per_m2": -3.45, "asymmetry": 0.27, "isotope": "43Ca", "quadrupole_coupling_size_MHz": 3.41, "highest_NQR_line_MHz": 0.724}, "Ti": {"Vzz_1e21_V_per_m2": -7.39, "asymmetry": 0.0, "Vzz_axis": "along ⟨111⟩", "isotope": "49Ti", "quadrupole_coupling_size_MHz": 44.1, "highest_NQR_line_MHz": 9.45}, "Si": {"Vzz_1e21_V_per_m2": -1.48, "asymmetry": 0.0}, "O": {"Vzz_1e21_V_per_m2": 5.57, "asymmetry": 0.32, "isotope": "17O", "quadrupole_coupling_size_MHz": 3.45, "highest_NQR_line_MHz": 1.01}}}, "structure": {"cell": {"a": 12.166}, "sites": [["Ca", "24c", 0.125, 0, 0.25], ["Ti", "16a", 0, 0, 0], ["Si", "24d", 0.375, 0, 0.25], ["O", "96h", 0.0403, 0.0485, 0.6567]], "relaxed_in": "r²SCAN+U (U = 1.4 eV on Ti)", "starting_structure": "a calculated one from the Materials Project"}, "ground_state": {"method": "r²SCAN+U", "program": "dft", "energy_above_hull_meV_per_atom": 0, "magnetic_order": "antiferromagnetic", "kind_of_order_is_decided_in_this_method": false}, "notes_on_the_results": {"notes": ["Among the atoms of Ti, Vzz lies along 4 different directions.", "The remaining notes are on the crystal's structure and ground state.", "The magnetic order is undecided, since the lowest states are too close to rank with confidence.", "The gap depends on the order: in r²SCAN+U and on the same k-points, another state, with a net moment of 0.5 μB per formula unit, has a gap that is 0.06 eV narrower.", "The electrons with a U may settle in several states, and this is the lowest that a search found in this cell."]}, "run_times": {"this_property": ["r²SCAN+U single point with electric field gradients (80 atoms, 4×4×4 k-mesh, spin-polarised): 40 s on 16 vCPUs (AMD EPYC)."]}}